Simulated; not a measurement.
{"formula": "Ce2NpN2Se2", "space_group": "C2/m", "property": "Bader charges", "method": {"name": "r²SCAN, with Bader's analysis of the density", "program": "our DFT code", "known_error": "In our tests on over 100 crystals, our DFT code's and VASP's mean charges of an element differed by 0.01 e in the median, and by about 0.3 e at most, in perchlorates, where our DFT code's match a calculation with all the electrons."}, "notes": ["A Bader charge is not an oxidation state: in a salt it's usually smaller, and in an alloy it also counts how the atoms share the space.", "Our own script averages the atoms' charges, and gives any maximum of the density on a bond between two like atoms of a non-metal or metalloid to those atoms.", "Electrons between the atoms, as in an electride, count as an atom's unless the density has a maximum there.", "The values leave out spin–orbit coupling.", "The remaining notes are on the crystal's structure and ground state.", "r²SCAN leaves the 4f electron of trivalent Ce at the Fermi level, which can make an insulator a metal. A partly filled 4f shell has several states in r²SCAN, and a calculation can end in one that is up to 0.1 eV per atom above the lowest.", "A partly filled 5f shell has several states in r²SCAN, and a calculation can end in one that is up to 0.1 eV per atom above the lowest, with another gap and another ranking of the magnetic orders. In our tests, r²SCAN's volumes for metals with moments on uranium, plutonium or americium ran from 6% too small to 15% too large.", "The ground state's moments on neptunium are the spins alone, without the orbital moments that spin–orbit coupling brings. The real moments on neptunium, and their order, may be quite different, and in many such metals they vanish.", "DFT can miss strong correlation in the 5f bands of neptunium, so the real states at the Fermi level may be quite different.", "r²SCAN can give a metal moments that are too large, or that the real one lacks, and can choose the wrong order."], "caution": "The crystal's structure or ground state is in some doubt; see the notes after the results.", "structure": {"cell": {"a": 12.311, "b": 3.984, "c": 7.327, "beta": 121.74}, "sites": [["Ce", "4i", 0.1915, 0, 0.7478], ["Np", "2a", 0, 0, 0], ["N", "4i", 0.1894, 0, 0.0755], ["Se", "4i", 0.4309, 0, 0.6622]], "relaxed_in": "r²SCAN", "starting_structure": "a calculated one from the Alexandria database"}, "values": {"mean_charges_e": {"Ce": 1.88, "Np": 1.91, "N": -1.57, "Se": -1.27}, "mean_basin_volumes_Å3": {"Ce": 20.4, "Np": 18.8, "N": 14.7, "Se": 32.0}}, "ground_state": {"method": "r²SCAN", "program": "our DFT code", "energy_above_hull_meV_per_atom": 0, "magnetic_order": "ferromagnetic", "kind_of_order_is_decided_in_this_method": false}, "notes_on_the_results": {"notes": ["The remaining notes are on the crystal's structure and ground state.", "The magnetic order is undecided, since the lowest states are too close to rank with confidence.", "The ground state's bands, in r²SCAN, touch or overlap only slightly, and that functional can close a real gap."]}, "run_times": {"this_property": ["Our DFT code, r²SCAN single point with Bader charges (7 atoms, 640 k-points, spin-polarised): 2.2 min on 16 vCPUs (Intel Xeon)."]}}